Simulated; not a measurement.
{"formula": "LaVSn", "space_group": "P4/nmm", "property": "electric field gradients and quadrupole couplings", "method": {"name": "r²SCAN", "program": "dft", "known_error": "In our tests on 74 crystals, none a known magnet or with a U, 83 quadrupole couplings lay typically 10% from the measured ones, but small ones can be far off, and in four salts with nearly degenerate d orbitals Fe's Mössbauer splittings were mostly 1.6 to 3 times too large."}, "notes": ["The gradients are for atoms at rest. Vzz is the tensor's principal value of largest size. A coupling is the size of eQVzz/h, for the isotope's tabulated quadrupole moment Q (Stone, IAEA, INDC(NDS)-0833, 2021).", "Spin–orbit coupling is left out, which can move the gradients at and beside Sn. In our tests it moved some heavy elements' by next to nothing, and Bi's in Bi₂Se₃ by over half.", "The gradients are those of the magnetic state, whose order, uneven filling of the orbitals or slight distortion can give a site a gradient or an asymmetry that the structure's symmetry forbids. Where it makes a site's atoms differ, the largest is given. An NQR line leaves out the hyperfine field of that order, which would split it.", "The remaining notes are on the crystal's structure and ground state.", "r²SCAN can give a metal moments that are too large, or that the real one lacks, and can choose the wrong order.", "r²SCAN's large moments on V made several metals' volumes over 5% too large in our tests."], "caution": "Some of these results are doubtful; see the notes after them.", "values": {"sites": {"La": {"Vzz_1e21_V_per_m2": 3.62, "asymmetry": 0.0, "isotope": "139La", "quadrupole_coupling_size_MHz": 18.0, "highest_NQR_line_MHz": 3.87}, "V": {"Vzz_1e21_V_per_m2": -1.75, "asymmetry": 0.0, "Vzz_axis": "along c", "isotope": "51V", "quadrupole_coupling_size_MHz": 2.2, "highest_NQR_line_MHz": 0.471}, "Sn": {"Vzz_1e21_V_per_m2": 2.08, "asymmetry": 0.0}}}, "structure": {"origin_choice": 2, "cell": {"a": 4.729, "c": 7.343}, "sites": [["La", "2c", 0.25, 0.25, 0.3049], ["V", "2a", 0.75, 0.25, 0], ["Sn", "2c", 0.25, 0.25, 0.7793]], "relaxed_in": "r²SCAN", "starting_structure": "a guess, made by putting other elements into a known structure and scaling its cell"}, "ground_state": {"method": "r²SCAN", "program": "dft", "energy_above_hull_meV_per_atom": 121, "magnetic_order": "antiferromagnetic"}, "notes_on_the_results": {"notes": ["By Löwdin's projections, V's d orbitals hold 3.84 electrons, and dxy + dx²−y² − (dxz + dyz)/2 − dz² is −0.14, with z along the axis of Vzz. These counts move charge from anions to cations, so they compare only between sites with like neighbours, and to about 0.03 electron. A positive imbalance makes Vzz more positive, but uneven p orbitals, which aren't counted, often outweigh it.", "At La and Sn, a coarser mesh of k-points may change the gradient by up to a quarter, or by 0.04 × 10²¹ V/m² where it is small.", "The remaining notes are on the crystal's structure and ground state.", "The crystal's relaxation moved far from the starting structure."]}, "run_times": {"this_property": ["r²SCAN single point with electric field gradients, 2 runs (12 atoms, spin-polarised): 19 s (288 k-points) and 22 s (588 k-points) on 16 vCPUs (AMD EPYC).", "r²SCAN single point (12 atoms, 288 k-points, spin-polarised): 41 s on 16 vCPUs (AMD EPYC).", "Together these used 22 vCPU-minutes."]}}